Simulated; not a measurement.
{"formula": "Eu4OI6", "space_group": "P6_3mc", "property": "refractive index and optical absorption", "method": {"name": "r²SCAN+rVV10 by independent particles, moved to HSE06's gap, without excitons, local fields, phonons or spin–orbit coupling", "program": "dft", "known_error": "We have no test on magnets, and in our tests on 54 other crystals with direct gaps over 1.2 eV, it missed the refractive index measured below the gap by 3% on average."}, "notes": ["Spin–orbit coupling, which is left out, narrows the band gap by an estimated 0.26 eV, and may move the onsets by as much.", "The onsets share the error of HSE06's gap. In our tests on three rock-salt chalcogenides of divalent europium, HSE06's gap was 1 to 1.5 eV narrower than the measured one, and we have no test on its other compounds.", "Coordinates of k are in the reciprocal axes of the conventional cell.", "The remaining notes are on the crystal's structure and ground state.", "r²SCAN can make the volume of a compound of divalent Eu 5% too small.", "r²SCAN puts europium's filled 4f states too high, so the real gap may be much wider than r²SCAN's.", "With spin–orbit coupling a gap in r²SCAN+rVV10 is usually too narrow, so it needn't be nearer the real one than the gap without.", "r²SCAN+rVV10 can choose the wrong magnetic order, or give one to a crystal that really has none."], "caution": "Some of these results are doubtful; see the notes after them.", "structure": {"cell": {"a": 10.336, "c": 7.951}, "sites": [["Eu", "2b", "1/3", "2/3", 0], ["Eu", "6c", 0.2062, 0.7938, 0.3893], ["O", "2b", "1/3", "2/3", 0.2961], ["I", "6c", 0.1343, 0.8657, 0.0115], ["I", "6c", 0.465, 0.535, 0.6956]], "relaxed_in": "r²SCAN+rVV10", "starting_structure": "a measured one from the Crystallography Open Database"}, "values": {"refractive_index_at_long_wavelengths": 2.07, "electronic_permittivity": 4.28, "refractive_index_at_589_nm": 2.14, "refractive_index_at_589_nm_by_polarisation": {"across c": 2.14, "along c": 2.16}, "birefringence_at_long_wavelengths": 0.02, "birefringence_at_589_nm": 0.027, "abbe_number": 17, "onset_of_direct_absorption_at_1_per_μm_eV": 3.24, "onset_above_band_gap_eV": 0.04, "onset_of_direct_absorption_at_10_per_μm_eV": 3.44, "direct_absorption_at_589_nm_per_μm": 0, "efficiency_of_an_ideal_solar_cell_0.5_μm_thick_by_direct_absorption_percent": 2.6}, "ground_state": {"method": "r²SCAN+rVV10", "program": "dft", "energy_above_hull_meV_per_atom": 0, "magnetic_order": "ferromagnetic"}, "notes_on_the_results": {"notes": ["Every transition is moved up by 1.96 eV, which makes the least direct gap 3.22 eV, as in HSE06. That is also its band gap, to within 0.02 eV.", "The transition across r²SCAN+rVV10's least direct gap, at a point near k = (0.5, 0, 0.17), is weak: its Kane energy 2|p|²/m is 0.05 eV, as a mean over polarisations (0.03 across c and 0.08 along c). That is summed over the 4 transitions within about 0.03 eV of the lowest. No transition at that point up to 3.0 eV higher has a mean Kane energy of 1 eV.", "The polarisations' onsets lie close together: their spread, from where one reaches 1 per μm to where all do, is 0.05 eV.", "Up to 10 eV, the mean ε₂, smoothed by 0.1 eV, has peaks of 2.1 at 3.8 eV and 9.3 at 8.1 eV.", "The shift exceeds the gap that it corrects, so the strength of the absorption near the edge is uncertain. Where that absorption is strong, the index is uncertain too, even at long wavelengths. In a magnet one shift for all transitions is crude, and those within an ion's own shell, which colour many such crystals, are missing. If p, d or f levels of I form a band edge, spin–orbit coupling mixes them, which can brighten a weak or forbidden transition, though not one that parity forbids. r²SCAN+rVV10 misplaces the f levels of Eu, so the transitions from or to them are unreliable.", "The remaining notes are on the crystal's structure and ground state.", "The ground state's band edges weren't searched for again with spin–orbit coupling, so its gap with that may be too wide."]}, "run_times": {"this_property": ["HSE06 single point with band energies (22 atoms, 12 k-points, bands at 5 k-points, spin-polarised): 1.9 min on 32 vCPUs (AMD EPYC).", "r²SCAN+rVV10 single point with independent-particle optics (22 atoms, 96 k-points, 426 bands, k·p interpolation between the k-points, spin-polarised): 4.4 min on 16 vCPUs (AMD EPYC).", "r²SCAN+rVV10 single point with independent-particle optics (22 atoms, 96 k-points, 1 k-point for the optics, 132 empty bands, spin-polarised): 3.8 min on 16 vCPUs (AMD EPYC).", "Together these used 3.2 vCPU-hours."]}}